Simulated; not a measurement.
{"formula": "Cu6Ga6Sn", "space_group": "Immm", "property": "Mössbauer parameters", "of": {"nucleus": "119Sn"}, "method": {"name": "r²SCAN", "program": "dft", "known_error": "In our tests its isomer shifts missed 27 measured ones by 0.12 mm/s on average, and its splittings were typically a quarter off, and too large for tin(II)."}, "notes": ["The parameters are for atoms at rest. Velocities are for the γ ray of 23.87 keV. The splitting has the sign of eQVzz, for the excited level's tabulated quadrupole moment Q of −132 mb (Stone, IAEA, INDC(NDS)-0833, 2021).", "The isomer shift is against CaSnO₃ or SnO₂, from the density at the nucleus by a straight line that is fitted to the measured shifts of 27 sites. How well it ranks similar crystals hasn't been tested.", "Spin–orbit coupling is left out, which can move the gradients at and beside Sn. In our tests it moved some heavy elements' by next to nothing, and Bi's in Bi₂Se₃ by over half.", "The remaining notes are on the crystal's structure and ground state.", "r²SCAN puts grey tin, the reference for Sn, about 0.1 eV per atom too far below white tin, the metal (against the real difference in Mehl et al., arXiv:2010.07168). So a metal's formation energy can be about 0.1 eV too high for each Sn atom, as our fit to measured intermetallics also finds, with a wide scatter. That changes its energy above the hull only where elemental Sn is a competing phase."], "structure": {"cell": {"a": 5.057, "b": 8.561, "c": 8.784}, "sites": [["Cu", "4g", 0, 0.2448, 0], ["Cu", "8k", 0.25, 0.25, 0.25], ["Ga", "4h", 0, 0.1508, 0.5], ["Ga", "4i", 0, 0, 0.1869], ["Ga", "4j", 0.5, 0, 0.3454], ["Sn", "2b", 0, 0.5, 0.5]], "relaxed_in": "r²SCAN", "starting_structure": "a calculated one from the Alexandria database"}, "values": {"sites": {"Sn": {"isomer_shift_mm_per_s": 3.22, "quadrupole_splitting_mm_per_s": 0.2, "Vzz_1e21_V_per_m2": -2.22, "asymmetry": 0.66, "Vzz_axis": "along a"}}}, "ground_state": {"method": "r²SCAN", "program": "dft", "energy_above_hull_meV_per_atom": 98, "magnetic_order": "none"}, "notes_on_the_results": {"notes": ["At Sn, a coarser mesh of k-points changes the quadrupole splitting by 0.03 mm/s.", "By Löwdin's projections, Sn's valence shell holds 1.58 s and 2.18 p electrons, of which the p orbital along the axis of Vzz holds 0.73 electrons, and the two across it 0.73 each on average. These counts move charge from anions to cations, so they compare only between sites with like neighbours, and to about 0.03 electron. In our tests an imbalance of under 0.2 electron followed the gradient poorly. In a few test crystals an s electron was worth about +3.6 mm/s of shift, and a p electron −0.4."]}, "run_times": {"this_property": ["r²SCAN single point with electric field gradients, 2 runs (13 atoms): 15 s (500 k-points) and 41 s (1,215 k-points) on 16 vCPUs (Intel Xeon).", "r²SCAN single point (13 atoms, 500 k-points): 25 s on 16 vCPUs (Intel Xeon).", "Together these used 22 vCPU-minutes."]}}